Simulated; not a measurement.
{"formula": "Sc4SnAsTe2", "space_group": "P2/m", "property": "Mössbauer parameters", "of": {"nucleus": "119Sn"}, "method": {"name": "r²SCAN", "program": "dft", "known_error": "In our tests its isomer shifts missed 27 measured ones by 0.12 mm/s on average, and its splittings were typically a quarter off, and too large for tin(II)."}, "notes": ["The parameters are for atoms at rest. Velocities are for the γ ray of 23.87 keV. The splitting has the sign of eQVzz, for the excited level's tabulated quadrupole moment Q of −132 mb (Stone, IAEA, INDC(NDS)-0833, 2021).", "The isomer shift is against CaSnO₃ or SnO₂, from the density at the nucleus by a straight line that is fitted to the measured shifts of 27 sites. How well it ranks similar crystals hasn't been tested.", "Spin–orbit coupling is left out, which can move the gradients at and beside Sn and Te. In our tests it moved some heavy elements' by next to nothing, and Bi's in Bi₂Se₃ by over half."], "structure": {"cell": {"a": 7.093, "b": 4.075, "c": 7.134, "beta": 109.14}, "sites": [["Sc", "2m", 0.2681, 0, 0.7789], ["Sc", "2n", 0.2524, 0.5, 0.2296], ["Sn", "1a", 0, 0, 0], ["As", "1e", 0.5, 0.5, 0], ["Te", "1f", 0, 0.5, 0.5], ["Te", "1g", 0.5, 0, 0.5]], "relaxed_in": "r²SCAN", "starting_structure": "a calculated one from the Alexandria database"}, "values": {"sites": {"Sn": {"isomer_shift_mm_per_s": 1.92, "quadrupole_splitting_mm_per_s": 0.14, "Vzz_1e21_V_per_m2": -1.72, "asymmetry": 0.12, "Vzz_axis": "along a"}}}, "ground_state": {"method": "r²SCAN", "program": "dft", "energy_above_hull_meV_per_atom": 48, "magnetic_order": "none"}, "notes_on_the_results": {"notes": ["By Löwdin's projections, Sn's valence shell holds 1.46 s and 3.50 p electrons, of which the p orbital along the axis of Vzz holds 1.18 electrons, and the two across it 1.16 each on average. These counts move charge from anions to cations, so they compare only between sites with like neighbours, and to about 0.03 electron. In our tests an imbalance of under 0.2 electron followed the gradient poorly. In a few test crystals an s electron was worth about +3.6 mm/s of shift, and a p electron −0.4."]}, "run_times": {"this_property": ["r²SCAN single point with electric field gradients, 2 runs (8 atoms): 20 s (960 k-points) and 36 s (1,920 k-points) on 16 vCPUs (AMD EPYC).", "r²SCAN single point (8 atoms, 432 k-points): 15 s on 16 vCPUs (AMD EPYC).", "Together these used 19 vCPU-minutes."]}}